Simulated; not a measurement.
{"formula": "ScWRh6", "space_group": "P4/mmm", "property": "orbital make-up of the electronic states", "method": {"name": "r²SCAN, with Löwdin's projections of the states", "program": "our DFT code", "known_error": "In our tests on 61 crystals, our DFT code and VASP agreed within 0.05 eV on a centre and 1 point on a share nine times in ten, but another choice of orbitals often changes a share by 10 to 60% of itself, and typically moves a centre by 0.1 eV, or by 0.3 for an early metal's d and 0.7 for a metal's p."}, "notes": ["Our DFT code projects the states on free atoms' orbitals, made orthogonal by Löwdin's method, and our own script averages over energy, so counts and shares are approximate.", "A shell's centre is the mean energy of the middle 80% of its filled states, over all its element's atoms, and its marks are the means around their 10% and 90% points. Its count includes its share of the bonds, so a formally empty shell has one too.", "Energies are from the Fermi level, and states are counted down to −12 eV, or −17 for Sc 3d and W 5d. A shell may have gaps between its marks, so its centre is a mean and needn't be a level. Weight in a distant band can pull a mark far out, and the centre too.", "Densities of states are of both spins, and are converged to about 5%, except beside narrow peaks and in dips. Those at the Fermi level are averaged over about 0.1 eV, so beside a steep edge they take in its tail.", "The rest of the states lies in shells that aren't named, such as most elements' outer s, or in no orbital, as between the atoms. Most metals' empty p shells aren't projected on, so their neighbours' counts and shares take in part of that weight.", "The d shell of Sc is wide enough to take in part of the neighbours' states, so its weight in the filled states and at the Fermi level can be too high.", "These states are calculated without spin–orbit coupling, which would split W 5d."], "values": {"filled_shells": {"Sc 3d": {"electrons_per_atom": 1.8, "centre_eV": -2.52, "lower_mark_eV": -4.9, "upper_mark_eV": -0.5}, "W 5d": {"electrons_per_atom": 4.7, "centre_eV": -3.4, "lower_mark_eV": -5.4, "upper_mark_eV": -0.8}, "Rh 4d": {"electrons_per_atom": 8.2, "centre_eV": -2.87, "lower_mark_eV": -5.1, "upper_mark_eV": -0.8}}, "states_at_the_fermi_level_per_eV_per_atom": 0.56, "mean_states_per_eV_per_atom_in_ranges_from_the_fermi_level": {"−1.5 to 0 eV": 1.19, "−0.3 to 0 eV": 0.74, "0 to 0.3 eV": 0.57, "0 to 1.5 eV": 0.55}, "shares_at_the_fermi_level_percent": {"Rh 4d": 71, "W 5d": 8, "Sc 3d": 5, "the rest": 16}, "states_at_the_fermi_level_per_eV_per_atom_of_its_element": {"Sc 3d": 0.24, "W 5d": 0.38, "Rh 4d": 0.53}}, "structure": {"cell": {"a": 5.463, "c": 3.855}, "sites": [["Sc", "1a", 0, 0, 0], ["W", "1c", 0.5, 0.5, 0], ["Rh", "2f", 0, 0.5, 0], ["Rh", "4k", 0.2577, 0.2577, 0.5]], "relaxed_in": "r²SCAN", "starting_structure": "a calculated one from the Alexandria database"}, "ground_state": {"method": "r²SCAN", "program": "our DFT code", "energy_above_hull_meV_per_atom": 0, "magnetic_order": "none"}, "notes_on_the_results": {"notes": ["Within 1.5 eV of the Fermi level the density of states, per eV and atom and averaged over about 0.1 eV, is highest (1.83) at −1.30 eV. Within 1.5 eV of the Fermi level it is lowest (0.35) at +1.00 eV."]}, "run_times": {"this_property": ["Our DFT code, r²SCAN single point with density of states (8 atoms, 441 k-points, 2,448-point k-mesh for the density of states): 46 s on 4 vCPUs (AMD EPYC)."]}}